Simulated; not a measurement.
{"property": "capture of carriers at a defect's level", "host": "monoclinic HfO₂", "formula": "HfO2", "space_group": "P2_1/c", "defect": "C on a site of O next to Sn on a site of Hf", "symbol": "C_O–Sn_Hf", "level": "(0/-1)", "lies_on": "site 1 of O's 2 kinds (4 Hf at a mean 2.20 Å in the crystal)", "method": "Every value is calculated by DFT, and not measured, in our plane-wave PAW DFT code. Each is under its method's name: the screened hybrid HSE06; DD-r²SCAN, which is r²SCAN with a share of 1/ε∞ = 0.22 of unscreened exact exchange; the middle-range hybrid HISS; or plain r²SCAN, whose gap is too narrow. The cell has 144 sites, on r²SCAN's lattice, with one mean-value k-point and smooth cutoffs centred on 510 eV (HSE06 and HISS) and 540 eV (DD-r²SCAN and r²SCAN). Each charge's start came from a search of many sites, shapes and spins in r²SCAN and HSE06, on an earlier build. HSE06 relaxed those starts. To find two states that a downhill path joins, one charge's structure is then given the other charge and relaxed. Each method relaxed both states at those spins, and followed each along the line through the minima, with closed shells kept unpolarised. Lower electronic states were searched for at both minima's structures, and not at the other points. The points take a looser SCF tolerance than the default, which moved a test's energy by under 0.2 meV. Where the carrier leaves its orbital on the defect, the difference of the two curves is extended as a straight line. Levels have Kumagai and Oba's correction (Phys. Rev. B 89, 195205), and count from that method's own band edges. The ions beyond the cell are added, as a second vibration that a point charge displaces, to the relaxation energies, Huang–Rhys factors, light, barriers and cross-sections. Cross-sections follow Alkauskas, Yan and Van de Walle (Phys. Rev. B 90, 075202), on each method's anharmonic curves. All take HSE06's electron–phonon coupling with the bands within 26 meV of the edge, uncorrected for the cell's charge, and a point charge's Sommerfeld factor at HSE06's harmonic mean mass. That analysis is by our own code. There is no spin–orbit coupling, dispersion term, vibrational entropy or narrowing of the gap by vibrations.", "lab_check": {"result": "This kind missed most of the marks that were set before it was compared with measurements. Only its levels passed. The figures are HSE06's, mostly for Si, Ge and GaN, and no gate oxide or silicon nitride was checked.", "levels": "Passed in HSE06 and DD-r²SCAN, and missed in the other two. 55 of 57 were found, and missed by 0.13 eV on average (10% of the gap), and by up to 0.67. DD-r²SCAN's missed by 0.13, HISS's by 0.18 and r²SCAN's by 0.28. Differences within a host missed by 0.14 eV, which is 90% of their mean size, though those over 0.2 eV had the right sign in 93% of pairs. The only three in oxides (Ga₂O₃ and ZnO) were all about 0.4 eV too shallow (34 to 71% of their depth). HSE06's gaps of GaN and AlN are 8% too narrow, and the other hybrids' 5 to 16% too wide. Oxides' gaps may be further off.", "relaxation_energies": "Missed. 20 were too large by 0.17 eV on average (53% of the measured mean), as an offset and not a factor, and the other hybrids' were larger still. In GaN about 0.07 eV of that comes from how the measured ones are defined. Changes within a host were good to 28%, and those over 0.1 eV had the right sign in 96% of pairs. Ten phonon energies were 37% too low, largely as they leave out the ions beyond the cell.", "light": "Missed. All 16 energies were too low, by 0.45 eV on average (17%; DD-r²SCAN's missed by 12% and HISS's by 11%) and by up to 1.3 in ZnO, though changes over 0.2 eV within a host all had the right sign. Ten widths in GaN were within 11% on average, but their order was unreliable.", "cross_sections": "Missed badly. 30 of 44 got a value. The 16 that release under three times their relaxation energy were off by a median factor of 10, and by up to 10⁵. The other 14 were off by a median factor of about 6,000, and by up to 10¹⁰ or more, nearly all too low, as were all 7 at attractive centres.", "barriers": "Missed. The cross-sections' own had a value for only 11, which missed by 0.02 eV on average, or as much as their size. Of the 16 classical barriers on the curves, 8 were under 0.1 eV, and the rest were 0.12 to 2.3 eV. So a high barrier or a small cross-section here doesn't show that the real capture is slow."}, "known_error": "A random sample, of 69 levels of 25 defects, was repeated in HSE06 in a cell about twice as large, at one k-point. In gaps over 2 eV the levels moved by 0.3% of the gap on average, the relaxation energies by 1.5% of their mean and the barriers by 5% of theirs. In narrower gaps those were 1.3%, 7% and 27%, the last mostly in a few cases. Cross-sections typically moved under twofold, but at worst by over 10⁵ (in Ge). By the later, fuller set of those repeats, about one in nine distances between the minima, and one in seven Huang–Rhys factors, moved by 10% or more. Searching 26 crossings in all coordinates changed their barriers by about 20% of their mean, and lowered 5 by over 0.1 eV. In a small cell, VASP's HSE06 repeated 172 sums of the two relaxation energies to 0.3% of their mean in the wider gaps, and to 0.5% in the narrower. In one more it ended in another electronic state, and was 55% higher. A barrier that rests on an extended curve is rough. Searching 61 defects again, with three times the random moves, found a lower state at 7 of their 183 stable charges (4%).", "definitions": "Q is the mass-weighted distance along the straight line from the higher charge's minimum (x = 0) to the lower's (x = 1). A charge's relaxation energy is its energy at the other's structure above its own minimum. Its phonon energy is from the cell's curvature along Q about that minimum, and its Huang–Rhys factor counts the phonons in its relaxation. A barrier on the curves is the least classical energy at which the two states meet, with the carrier at its band's edge. Tunnelling or a crossing off the line can make a real activation energy far lower, and a repulsive centre's field adds to it. Marcus's is (released − λ)²/4λ, for the mean relaxation energy λ, where the two are within twofold. A capture is inverted if it releases more than the final charge's relaxation energy. Light's energies are vertical ones, between the level and that band's edge. They're given where they lie in the gap and both charges keep the carrier on the defect, and don't show that it glows. A width is at half height, for a Gaussian. It takes one vibration along the line for all those in the cell, and so is narrower than they would give wherever soft and stiff ones both take part. A cross-section is for direct capture by many phonons alone, into one final structure, and is the coefficient over √(3kT/m), with the density-of-states mass. It leaves out capture through excited or hydrogen-like states, other vibrations, Auger capture and light, so a real one can be far larger. The carrier is taken to be in its band, though many oxides trap holes by themselves. A host's atom between the sites, with an empty site beside it, has sometimes just swung aside by about 1 Å, with its bonds whole. A small v is a vacancy.", "notes_with_values_in_HSE06_unless_they_name_another_method": ["In this host HSE06 traps a hole with no defect, about 0.11 eV from its band's edge. So a defect binds one only by as much as its level is deeper than that.", "Some of these results are doubtful; see the notes after them."], "band_gap_eV": {"HSE06": 5.72, "DD-r²SCAN": 6.58, "HISS": 6.58, "r²SCAN": 4.59}, "level_above_valence_band_eV": {"HSE06": 2.62, "DD-r²SCAN": 3.12, "HISS": 3.3, "r²SCAN": 1.86}, "distance_between_the_minima_u½Å": {"HSE06": 2.6, "DD-r²SCAN": 2.63, "HISS": 2.67, "r²SCAN": 2.51}, "longest_move_of_an_atom_Å": {"HSE06": 0.11, "DD-r²SCAN": 0.11, "HISS": 0.11, "r²SCAN": 0.1}, "part_of_each_relaxation_energy_from_ions_beyond_the_cell_eV": 0.28, "states": [{"charge": 0, "net_spin_μB": 2, "structure_in_HSE06": "One C lies on a 4-fold site of O, with 1 Sn at 2.07 Å, 3 Hf at 2.39 to 2.41 Å and 8 O at 2.61 to 2.97 Å. One Sn lies on a 7-fold site of Hf, with 5 O at 2.02 to 2.32 Å and 1 C at 2.07 Å. Those two atoms are 2.07 Å apart. Only an atom's twelve nearest neighbours are counted, and others may be as near as the last.", "relaxation_energy_eV": {"HSE06": 0.98, "DD-r²SCAN": 1.02, "HISS": 1.07, "r²SCAN": 0.9}, "phonon_energy_meV": {"HSE06": 29, "DD-r²SCAN": 30, "HISS": 30, "r²SCAN": 29}, "Huang_Rhys_factor": {"HSE06": 27.0, "DD-r²SCAN": 28.0, "HISS": 29.0, "r²SCAN": 25.0}}, {"charge": -1, "net_spin_μB": 1, "structure_in_HSE06": "One C lies on a 4-fold site of O, with 1 Sn at 2.06 Å, 3 Hf at 2.24 to 2.30 Å and 5 O at 2.68 to 2.84 Å. One Sn lies on a 7-fold site of Hf, with 6 O at 2.04 to 2.61 Å and 1 C at 2.06 Å. Those two atoms are 2.06 Å apart.", "relaxation_energy_eV": {"HSE06": 1.01, "DD-r²SCAN": 1.05, "HISS": 1.09, "r²SCAN": 0.94}, "phonon_energy_meV": {"HSE06": 31, "DD-r²SCAN": 31, "HISS": 31, "r²SCAN": 30}, "Huang_Rhys_factor": {"HSE06": 27.0, "DD-r²SCAN": 28.0, "HISS": 29.0, "r²SCAN": 25.0}}], "electron_capture": {"reaction": "C_O–Sn_Hf(0) + e⁻ → C_O–Sn_Hf(-1)", "centre": "neutral", "energy_released_eV": {"HSE06": 3.1, "DD-r²SCAN": 3.46, "HISS": 3.28, "r²SCAN": 2.72}, "barrier_rests_on_an_extended_curve_in": "HSE06, DD-r²SCAN and HISS", "Marcus's_barrier_eV": {"HSE06": 1.12, "DD-r²SCAN": 1.42, "HISS": 1.12, "r²SCAN": 0.88}, "emitted_light_eV": {"HSE06": 2.1, "DD-r²SCAN": 2.41, "HISS": 2.19, "r²SCAN": 1.78}, "its_width_at_0_K_eV": {"HSE06": 0.5, "DD-r²SCAN": 0.51, "HISS": 0.51, "r²SCAN": 0.49}, "absorbed_light_that_frees_the_carrier_eV": {"HSE06": 4.08, "DD-r²SCAN": 4.48, "HISS": 4.35, "r²SCAN": 3.62}, "doubts_on_the_cross_section": "In HSE06 the capture releases over three times its relaxation energy, where one vibration gives far too little, and other routes usually take over.", "direct_multiphonon_cross_section_at_300_K_cm²": {"HSE06": "under 1e-24", "DD-r²SCAN": "under 1e-24", "HISS": "under 1e-24", "r²SCAN": 1.4e-22}, "in_HSE06": {"coupling_eV_per_u½Å": 0.021, "coupling_taken_at": "C_O–Sn_Hf(-1)", "Sommerfeld_factor_at_300_K": 1.0}}, "hole_capture": {"reaction": "C_O–Sn_Hf(-1) + h⁺ → C_O–Sn_Hf(0)", "centre": "attractive", "energy_released_eV": {"HSE06": 2.62, "DD-r²SCAN": 3.12, "HISS": 3.3, "r²SCAN": 1.86}, "barrier_rests_on_an_extended_curve_in": "r²SCAN", "Marcus's_barrier_eV": {"HSE06": 0.66, "DD-r²SCAN": 1.06, "HISS": 1.14, "r²SCAN": 0.24}, "emitted_light_eV": {"HSE06": 1.64, "DD-r²SCAN": 2.1, "HISS": 2.23, "r²SCAN": 0.96}, "its_width_at_0_K_eV": {"HSE06": 0.49, "DD-r²SCAN": 0.5, "HISS": 0.51, "r²SCAN": 0.47}, "absorbed_light_that_frees_the_carrier_eV": {"HSE06": 3.62, "DD-r²SCAN": 4.17, "HISS": 4.39, "r²SCAN": 2.81}, "doubts_on_the_cross_section": "The coupling along the line is very weak, as it is where symmetry forbids it, so other vibrations, or a band just past the edge, may carry the capture. An attractive centre often captures much faster through its hydrogen-like states.", "direct_multiphonon_cross_section_at_300_K_cm²": {"HSE06": 6.6e-24, "DD-r²SCAN": "under 1e-24", "HISS": "under 1e-24", "r²SCAN": 6.4e-20}, "in_HSE06": {"coupling_eV_per_u½Å": 0.0003, "coupling_taken_at": "C_O–Sn_Hf(0)", "Sommerfeld_factor_at_300_K": 15.0, "coefficient_at_300_K_cm³_per_s": 4.4e-17, "cross_section_cm²": {"150 K": 1.1e-24, "450 K": 5.3e-23}, "its_activation_energy_near_300_K_eV": 0.11}}, "agreement_between_methods": {"the_level_lies": {"in the gap's lower half": "HSE06, DD-r²SCAN and r²SCAN", "in the gap's upper half": "HISS"}, "the_lower_barrier_on_the_curves_is": {"the hole's": "HSE06, DD-r²SCAN and r²SCAN", "the electron's": "HISS"}, "the_electron's_capture_is": {"inverted": "HSE06, DD-r²SCAN, HISS and r²SCAN"}, "the_hole's_capture_is": {"inverted": "HSE06, DD-r²SCAN, HISS and r²SCAN"}, "range_of_λ_among_the_hybrids_as_percent_of_its_mean": 8}, "atoms_in_HSE06": {"orbital_that_takes_the_carrier": "By Löwdin's projections at x = 0.5 and one k-point, which can make like atoms differ, it has 62% on C1 (mostly p), 9% on Hf1 (mostly d) and 6% on Hf2 (mostly d), and 2% on the half of the atoms that is furthest from the defect.", "bonds_and_near_distances_that_change_most_Å_from_0_to_-1": ["Hf1–C1 2.386 → 2.243", "C1–Hf2 2.399 → 2.285", "Hf3–C1 2.413 → 2.304", "O12–Hf2 2.022 → 2.096", "Hf1–O11 2.015 → 2.081", "Hf3–O10 2.218 → 2.277"], "columns": "atom | place at x = 0, in Å from the defect's middle | move to x = 1, in Å | moments at x = 0 and 1, in μB | Bader charges likewise", "nearest_atoms": ["C1 | -0.31 -0.66 -0.74 | -0.08 -0.07 -0.03 | 1.21 0.56 | -1.06 -1.47", "Sn1 | 0.31 0.66 0.74 | -0.02 -0.06 -0.08 | 0.07 0.03 | 2.42 2.37", "O1 | 1.31 2.19 -0.12 | 0.00 -0.01 -0.01 | 0.00 0.00 | -1.36 -1.36", "O2 | 0.97 1.29 2.55 | -0.01 -0.02 -0.06 | 0.00 0.00 | -1.35 -1.35", "O3 | 2.03 -0.45 0.93 | 0.02 0.00 -0.02 | 0.01 0.00 | -1.36 -1.36", "O4 | -1.34 1.75 1.55 | -0.01 -0.01 -0.01 | 0.00 0.00 | -1.40 -1.40", "O5 | -0.93 -0.97 1.84 | -0.01 0.00 0.03 | 0.04 0.02 | -1.39 -1.39", "Hf1 | -2.07 -1.98 0.17 | 0.02 0.06 -0.03 | 0.14 0.07 | 2.72 2.68", "Hf2 | 0.63 -2.42 -2.07 | -0.01 0.08 0.04 | 0.09 0.03 | 2.72 2.70", "Hf3 | -1.64 0.26 -2.53 | 0.01 -0.04 0.07 | 0.13 0.12 | 2.72 2.69", "O6 | -1.06 1.79 -1.20 | 0.00 0.03 0.00 | 0.07 0.04 | -1.37 -1.38", "O7 | -2.75 -1.28 -1.72 | -0.07 -0.01 -0.04 | 0.03 0.00 | -1.36 -1.36", "O8 | -0.05 -0.92 -3.44 | 0.01 0.01 -0.03 | 0.03 0.02 | -1.41 -1.41", "O9 | 2.33 -1.30 -1.74 | 0.08 -0.05 -0.03 | 0.03 0.00 | -1.35 -1.36", "O10 | -0.50 1.75 -3.72 | 0.01 0.00 0.01 | 0.00 0.00 | -1.41 -1.41", "O11 | -3.76 -3.04 -0.13 | -0.01 -0.01 -0.03 | 0.02 0.01 | -1.35 -1.36", "O12 | 1.81 -3.91 -2.76 | -0.01 -0.01 0.01 | 0.01 0.00 | -1.35 -1.37"]}, "curves_in_HSE06": {"columns": "x | Q in u½Å | the cell's energy in eV above its own minimum, of C_O–Sn_Hf(0) | of C_O–Sn_Hf(-1). Brackets mark a point that the curve leaves out, as one charge's electrons are changing their state there or before it, and a dash one that wasn't obtained.", "points": ["-1.96 | -5.09 | 2.597 | –", "-1.43 | -3.72 | 1.397 | (4.004)", "-0.93 | -2.43 | 0.598 | 2.600", "0.00 | 0.00 | 0.000 | 0.723", "0.25 | 0.65 | 0.043 | 0.411", "0.50 | 1.30 | 0.174 | 0.184", "0.75 | 1.95 | 0.391 | 0.046", "1.00 | 2.60 | 0.696 | 0.000", "1.43 | 3.72 | 1.433 | 0.144", "1.88 | 4.89 | 2.466 | 0.606", "2.34 | 6.07 | 3.757 | 1.406", "2.81 | 7.29 | (5.012) | 2.606"]}, "host_crystal": {"primitive_cell_Å": ["5.1136 0.0000 -0.0068", "0.0000 5.1816 0.0000", "-0.8647 0.0000 5.2237"], "supercell_matrix": [[-1, 2, -1], [1, 2, 1], [2, -1, -1]], "nearest_image_Å": 12.4, "means_over_directions_in_r²SCAN": {"optical_permittivity": 4.55, "static_permittivity": 17.6, "mean_longitudinal_optical_phonon_meV": 83}, "masses_of_one_band_and_valley_in_HSE06": {"electron": {"density_of_states": 1.6, "harmonic_mean": 1.3}, "hole": {"density_of_states": 3.1, "harmonic_mean": 2.7}}}, "notes_on_the_results": {"notes_with_values_in_HSE06_unless_they_name_another_method": ["This C_O–Sn_Hf(0) lies 0.17 eV above the lowest that was found at that charge, which lies on site 2 of O's 2 kinds (3 Hf at a mean 2.08 Å in the crystal). The level between the two charges' lowest states, which needs a change of site, is at 2.79 eV from the valence band's edge.", "C_O–Sn_Hf(0) is never the lowest charge (a negative U), by at least 0.25 eV: +2 and -2 are equal at 3.03 eV from the valence band's edge, though their lowest states and its own aren't all on one kind of site.", "C_O–Sn_Hf(-1) is never the lowest charge (a negative U), by at least 0.01 eV: +2 and -2 are equal at 3.03 eV from the valence band's edge, though their lowest states and its own aren't all on one kind of site."]}, "run_times": ["HSE06 relaxation and search for lower electronic states in our DFT code, 4 runs (144 atoms): 35 to 41 s each on one H100.", "HSE06 in our DFT code: both charges' relaxations, the points of both curves, and the searches for lower electronic states (144 atoms): 349 s on one H100.", "HSE06 relaxation of the perfect supercell, and band edges in the primitive cell, in our DFT code (144 atoms): 19 s on one H200.", "HSE06 electron–phonon couplings with the band edges in our DFT code (144 atoms): 229 s on one H100.", "DD-r²SCAN in our DFT code: both charges' relaxations, the points of both curves, and the searches for lower electronic states (144 atoms): 501 s on one H100.", "DD-r²SCAN relaxation of the perfect supercell, and band edges in the primitive cell, in our DFT code (144 atoms): 17 s on one H200.", "HISS in our DFT code: both charges' relaxations, the points of both curves, and the searches for lower electronic states (144 atoms): 463 s on one H100.", "HISS relaxation of the perfect supercell, and band edges in the primitive cell, in our DFT code (144 atoms): 49 s on one H200.", "r²SCAN in our DFT code: both charges' relaxations, the points of both curves, and the searches for lower electronic states (144 atoms): 1,962 s on 32 vCPUs (AMD EPYC 9755).", "r²SCAN relaxation of the perfect supercell, and band edges in the primitive cell, in our DFT code (144 atoms): 20 s on 32 vCPUs (AMD EPYC)."]}